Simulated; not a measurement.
{"formula": "LiBiGe3Te5", "space_group": "R3m", "property": "refractive index and optical absorption", "method": {"name": "r²SCAN+rVV10 by independent particles, moved to HSE06's gap, without excitons, local fields, phonons or spin–orbit coupling", "program": "dft", "known_error": "In our test on PbTe, whose gap spin–orbit coupling nearly closes, this method falsely made it a solar cell of 28% efficiency."}, "notes": ["If p, d or f levels of Bi and Te form a band edge, spin–orbit coupling mixes them, which can brighten a weak or forbidden transition, though not one that parity forbids.", "The onsets share the error of HSE06's gap. In our tests on 56 compounds of Tl, Pb or Bi, HSE06 without spin–orbit coupling missed the measured gap by 0.5 eV on average, and was usually too wide.", "Coordinates of k are in the reciprocal axes of the conventional cell.", "The remaining notes are on the crystal's structure and ground state.", "The ground state's two gaps alone don't show whether spin–orbit coupling has inverted the bands.", "Without spin–orbit coupling, the gap in r²SCAN+rVV10 of a compound of Pb, Bi or Po can be far wider than the real one, as it is in PbTe and Bi₂Te₃.", "With spin–orbit coupling a gap in r²SCAN+rVV10 is usually too narrow, unless the bands are inverted, so it needn't be nearer the real one than the gap without."], "caution": "Some of these results are doubtful; see the notes after them.", "structure": {"cell": {"a": 4.247, "c": 53.469}, "sites": [["Li", "3a", 0, 0, 0], ["Bi", "3a", 0, 0, 0.3994], ["Ge", "3a", 0, 0, 0.2047], ["Ge", "3a", 0, 0, 0.6033], ["Ge", "3a", 0, 0, 0.8056], ["Te", "3a", 0, 0, 0.1013], ["Te", "3a", 0, 0, 0.2974], ["Te", "3a", 0, 0, 0.4998], ["Te", "3a", 0, 0, 0.6959], ["Te", "3a", 0, 0, 0.8986]], "relaxed_in": "r²SCAN+rVV10", "starting_structure": "a calculated one, made by putting other elements into a structure from the Materials Project or the Crystallography Open Database and relaxing it with the learned potential PET-OMat"}, "values": {"refractive_index_at_long_wavelengths": 5.16, "electronic_permittivity": 26.6, "refractive_index_at_589_nm": 6.33, "refractive_index_at_589_nm_by_polarisation": {"across c": 6.01, "along c": 7.05}, "birefringence_at_long_wavelengths": 0.395, "birefringence_at_589_nm": 1.041, "abbe_number": null, "onset_of_direct_absorption_at_1_per_μm_eV": 1.23, "onset_above_band_gap_eV": 0.1, "onset_of_direct_absorption_at_10_per_μm_eV": 1.39, "direct_absorption_at_589_nm_per_μm": 100, "efficiency_of_an_ideal_solar_cell_0.5_μm_thick_by_direct_absorption_percent": 29.6}, "ground_state": {"method": "r²SCAN+rVV10", "program": "dft", "energy_above_hull_meV_per_atom": 41, "magnetic_order": "none"}, "notes_on_the_results": {"notes": ["Spin–orbit coupling takes much of HSE06's gap, so this spectrum, which lacks it, may be far from the real one.", "Every transition is moved up by 0.23 eV, which makes the least direct gap 1.23 eV, as in HSE06. The band gap in HSE06 is 1.13 eV, and without phonons nothing is absorbed between the two.", "The transition across r²SCAN+rVV10's least direct gap, at a point near k = (0.04, 0.03, 1.48), is weak: its Kane energy 2|p|²/m is 0.80 eV, as a mean over polarisations (0.99 across c and 0.42 along c). The first transition at that point whose mean Kane energy is 1 eV or more lies 0.17 eV higher.", "The polarisations' onsets lie close together: their spread, from where one reaches 1 per μm to where all do, is 0.02 eV.", "Up to 8 eV, the mean ε₂, smoothed by 0.1 eV, has a peak of 58 at 2.1 eV.", "Light of 589 nm lies above the direct gap, so the index there is the real part of a complex one, which we haven't tested and which can change fast with the wavelength. The mean index doesn't rise from 656 nm to 486, where it is 7.41 and 4.88, so it has no Abbe number.", "Sunlight (AM1.5G) offers 43.3 mA/cm² above the band gap of 1.13 eV, of which a film 500 nm thick on a mirror, with no reflection at its front, absorbs 38.4 by direct transitions. With only the radiative loss of a perfect absorber with that gap, a film's efficiency would be 29.6%.", "Spin–orbit coupling, which is left out, narrows the least direct gap by 0.83 eV, and may move the onsets by as much. A solar cell's efficiency could be far from this one.", "Spin–orbit coupling may invert these bands, which would make this spectrum's edge false."]}, "run_times": {"this_property": ["HSE06 single point with band energies (10 atoms, 64 k-points, bands at 5 k-points): 88 s on 16 vCPUs (Intel Xeon).", "r²SCAN+rVV10 single point with independent-particle optics (10 atoms, 100 k-points, 120 bands, k·p interpolation between the k-points): 22 s on 4 vCPUs (AMD EPYC).", "r²SCAN+rVV10 single point with independent-particle optics (10 atoms, 100 k-points, 1 k-point for the optics, 16 empty bands): 24 s on 4 vCPUs (AMD EPYC).", "Together these used 27 vCPU-minutes."]}}